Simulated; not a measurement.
{"fragment": "MoH2(cyclo[CCHCHCHCH])Cp", "formula": "MoC10H11", "abbreviations": {"Cp": "cyclopentadienyl, C5H5"}, "face": "Mo₅Si₃(110)", "about": "Part of a network of reactions for the thermal atomic layer deposition of Mo5Si3 on itself. The slab was cut from the crystal at rev-vdW-DF2's lattice (a = 9.661, c = 4.905 Å), and is 6.8 Å thick, with its lowest 39% of atoms held and Si outermost. In rev-vdW-DF2 it had the lowest surface energy of 18 endings of 3 low-index faces that aren't polar, each in its smallest cell, at chemical potentials midway between those of the film's equilibria with its two neighbouring solids. In rev-vdW-DF2's tests of this slab with Cl, CO and an adatom, a finer k-mesh than the energies' moved an energy of adsorption by up to 0.01 eV (0.7%), a wider cell (where the site was the same) by 0.010 eV (0.5%), and more held layers by 0.11 eV (5.8%), where the percentages are of those energies' mean size.", "method": "Plane-wave PAW DFT. rev-vdW-DF2 made the structures and vibrations, from starts that learned potentials proposed, and r²SCAN+rVV10, optB88-vdW and RPBE are single points on those structures. optB88-vdW is close kin to rev-vdW-DF2, so their agreement shows little, and RPBE has no dispersion, so it binds large fragments too weakly. A star marks what is adsorbed. Each fragment is alone in its cell on a clean face, where a film that grows is crowded and rough. Energies are electronic, with no zero-point energy unless they say so. The slab is Mo50Si40, with its lowest 35 atoms held, in a cell of 1.68 nm² by 25 Å, with a dipole correction. Its k-mesh is 2×2 shifted for structures and 3×3 shifted for energies, which are extrapolated from a Gaussian smearing of 0.2 eV. Each energy had a search for lower electronic states. rev-vdW-DF2's also tested for a magnet, and the other methods have spin only where it found one. Free molecules and solids were relaxed in rev-vdW-DF2 too, in cells and meshes of their own, and each method has one cutoff for them and the slab. Atoms count as bonded within 1.22 times the sum of their covalent radii plus 0.1 Å, and hollows of different stacking aren't told apart. Wavenumbers are with the slab held still, so by the reduced mass the stretch of a bond to one of its atoms is too low, by up to about half where that atom is much the lighter.", "search": "The learned potential PET-MAD relaxed 112 starts, which were made by docking it at random sites. It then tried 96 changes to the lowest. Another learned potential relaxed 144 more starts. DFT relaxed 4 of the proposed structures.", "known_errors": ["Against 9 binding energies of H, O and small molecules on Ru, Rh and Ir, derived from measurements, the mean absolute error was 0.33 eV (29% of the mean size) in rev-vdW-DF2, 0.49 (43%) in r²SCAN+rVV10, 0.33 (29%) in optB88-vdW and 0.29 (25%) in RPBE. In rev-vdW-DF2, all of them were too strong. RPBE's error is mostly that of NH₃ and two alkanes, which it binds too weakly or not at all. In rev-vdW-DF2, 7 differences between them of over 0.2 eV (0.61 on average) were 25% off, and 100% had the right sign. So rev-vdW-DF2 missed our pass mark (0.2 eV and 25%, with differences under 50% off and 85% right in sign). Trends between faces are barely tested. No measured case had a halogen, a precursor or a large ligand, or was on Mo or a compound.", "In all 26 whole reactions that were checked against tabulated enthalpies (of metal halides, carbonyls and RuO₄), all four methods put the way from the gaseous precursor to the film too far uphill, by a mean 1.6 to 1.9 eV a molecule (47% to 57% of the mean size). Their spread doesn't show this error, and how it's shared among the steps is unknown.", "A random 75 early fragments were searched again, about three times as hard and from another seed. In rev-vdW-DF2 that found a state over 0.1 eV lower (3% of a mean formation energy) in 6 of them, by at most 0.8 eV. The larger ones among them had had about 50 to 65 starts on PET-MAD, where later ones have 112."], "first_starts_that_became_something_else_on_PET-MAD": {"MoH2([CH]1[CH][CH][C]([CH]2[CH][CH][CH][CH]2)[CH]1)*": 11, "MoHCp2*": 7, "MoH(cyclo[CCHCHCHCH])(Cp)* + H*": 4, "MoH3(cyclo[CCHCHCHCH])2*": 2, "others": 8}, "formation_energy_eV": {"reaction": "Mo(solid) + 10 CH4(g) → MoH2(cyclo[CCHCHCHCH])(Cp)* + 14.5 H2(g)", "rev-vdW-DF2": 9.82, "r²SCAN+rVV10": 11.17, "optB88-vdW": 9.87, "RPBE": 13.11, "range": "3.29 eV, 30% of their mean size (1.35 eV without RPBE)", "signs": "agree"}, "in_rev-vdW-DF2": {"bonded": "Mo to 3 Mo and 3 Si; C to 1 Mo (×2); H to 1 Mo; H to 1 Si", "bonds_to_the_slab_Å": {"Mo1–Si(s)": [2.59, 2.63, 2.71], "Mo1–Mo(s)": [3.24, 3.28, 3.31], "C12–Mo(s)": [2.24], "C13–Mo(s)": [2.37], "H21–Mo(s)": [1.91], "H22–Si(s)": [1.78]}, "own_bonds_Å": {"Mo1–C2": 2.33, "Mo1–C4": 2.34, "C2–C4": 1.43, "Mo1–C6": 2.34, "C4–C6": 1.43, "Mo1–C8": 2.34, "C6–C8": 1.43, "Mo1–C10": 2.34, "C2–C10": 1.43, "C8–C10": 1.42, "Mo1–C12": 2.25, "C12–C13": 1.47, "C13–C15": 1.43, "C15–C17": 1.4, "C12–C19": 1.44, "C17–C19": 1.41, "Mo1–H21": 1.86, "Mo1–H22": 1.75}, "bader_charge_e": -0.52, "bader_charges_e": {"Mo1": 1.05, "C2": -0.13, "C4": -0.13, "C6": -0.1, "C8": -0.11, "C10": -0.1, "C12": -0.45, "C13": -0.21, "C15": -0.05, "C17": -0.05, "C19": -0.08}, "work_function_eV": {"clean": 4.94, "with_it": 4.06}, "d_band_centre_of_the_bonded_atoms_when_clean_eV": -0.34, "largest_move_of_a_slab_atom_Å": 0.17, "wavenumbers_cm-1": "73 78 85 89 123 137 153 170 220 249 268 347 349 365 379 549 578 589 595 606 624 750 802 809 811 813 817 823 833 838 857 886 907 928 937 987 995 999 1006 1030 1046 1054 1055 1104 1108 1149 1239 1246 1254 1296 1346 1362 1388 1409 1415 1425 1650 3033 3086 3099 3122 3134 3139 3150 3152 3160", "poses_and_their_eV_above_it_on_the_structures_mesh": [["Mo to 3 Mo and 3 Si; C to 1 Mo (×2); H to 1 Mo; H to 1 Si", 0.0], ["Mo to 2 Mo and 3 Si; C to 1 Si (×2); H to 1 Mo; H to 1 Si", 0.11], ["Mo to 3 Mo and 3 Si; C to 1 Si (×2); C to 1 Mo; H to 1 Mo (×2)", 0.31], ["Mo to 3 Mo and 3 Si; C to 1 Mo; C to 1 Si; C to 2 Mo; H to 1 Mo; H to 1 Si (×2)", 0.37]], "structure_Å": "Mo1 0.00 0.00 1.22; C2 0.23 -1.16 3.23; H3 -0.02 -2.21 3.35; C4 1.51 -0.63 2.89; H5 2.42 -1.20 2.74; C6 1.42 0.80 2.90; H7 2.23 1.49 2.68; C8 0.09 1.15 3.25; H9 -0.30 2.17 3.33; C10 -0.64 -0.05 3.46; H11 -1.69 -0.11 3.76; C12 -2.23 -0.32 1.25; C13 -3.13 0.84 1.37; H14 -2.73 1.85 1.50; C15 -4.28 0.42 2.10; H16 -5.12 1.06 2.37; C17 -4.17 -0.94 2.40; H18 -4.91 -1.55 2.91; C19 -2.92 -1.38 1.93; H20 -2.50 -2.36 2.15; H21 1.12 1.40 0.71; H22 -0.77 1.51 0.79; Mo(s) 0.34 -0.78 -1.98; Si(s) -0.82 1.36 -0.99; Mo(s) -2.26 -1.04 -0.87; Mo(s) 2.00 1.37 -0.99; Si(s) -0.12 -2.37 0.08; Si(s) 1.97 -1.14 -0.03; Mo(s) -3.65 1.35 -0.88"}, "run_times": ["a search for a fragment's poses with the learned potential PET-MAD (112 atoms): 2,330 s on 16 vCPUs (Intel Xeon).", "relaxations with a learned potential, and not DFT (112 atoms): 32 s on one shared H100.", "rev-vdW-DF2 relaxation of a slab, 5 runs (90 to 112 atoms): 49 to 876 s each on 16 vCPUs (AMD EPYC, Intel Xeon).", "rev-vdW-DF2 single point on a slab, with a search for lower electronic states, 3 runs (90 to 112 atoms): 79 to 932 s each on 16 vCPUs (AMD EPYC, Intel Xeon).", "r²SCAN+rVV10 single point on a slab, with a search for lower electronic states, 2 runs (90 to 112 atoms): 182 to 770 s each on 16 vCPUs (AMD EPYC, Intel Xeon).", "optB88-vdW single point on a slab, with a search for lower electronic states, 2 runs (90 to 112 atoms): 70 to 248 s each on 16 vCPUs (AMD EPYC, Intel Xeon).", "RPBE single point on a slab, with a search for lower electronic states, 2 runs (90 to 112 atoms): 86 to 156 s each on 16 vCPUs (AMD EPYC, Intel Xeon).", "rev-vdW-DF2 force constants of an adsorbate by finite differences in the DFT code, 4 runs (112 atoms): 733 to 2,510 s each on 16 vCPUs (AMD EPYC, Intel Xeon)."]}